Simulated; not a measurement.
{"formula": "CuZn", "space_group": "Pm-3m", "property": "phonon spectrum", "method": {"name": "harmonic phonons by finite displacements in r²SCAN", "program": "The DFT code for the forces and phonopy 4.13 for the interpolation, with our own scripts for the force constants and sums", "known_error": "In our tests on crystals that r²SCAN makes metals without moments, the entropy at 298 K was typically 2% from the measured one and at worst 13% too low (13 crystals), the highest optical frequency at Γ, without any longitudinal shift, typically 4% and at worst 14% (14), and the zone's boundary wasn't tested."}, "notes": ["The force constants are from frozen waves at 10 distinct wavevectors, on a superlattice that is at least 11 Å across.", "The electrons are smeared by 0.15 eV, which weakens any anomaly that comes from the Fermi surface.", "The sums over the modes are given whether or not the crystal survives to each temperature, and leave out anharmonicity, thermal expansion and the electrons' part.", "The k-points can move a metal's low modes far: in our tests a denser mesh raised one by half in one metal, and made a large imaginary one real in another.", "An instability that the Fermi surface causes between the calculated wavevectors could be missed, as could a weak one to a uniform strain.", "The Debye temperature is that of a Debye spectrum with the same mean frequency, and can lie far from the usual one, which rests on the sound waves.", "The dispersion's lines are in the reciprocal axes of the conventional cell, and run from Γ up to the wave that doubles the primitive cell. A point with * is interpolated, which is least sure for the lowest branches, and can make a real mode imaginary."], "caution": "The crystal's structure or ground state is in some doubt; see the notes after the results.", "values": {"has_imaginary_modes": false, "highest_frequency_cm-1": 234, "optical_frequencies_at_gamma_cm-1": [208, 208, 208], "frequencies_at_zone_boundary_cm-1": {"M": [36, 36, 158, 166, 234, 234], "R": [148, 148, 148, 171, 171, 171], "X": [150, 150, 151, 151, 161, 182]}, "dispersion_cm-1": {"(ζ, 0, 0)": {"ζ = 0": [0, 0, 0, 208, 208, 208], "ζ = 1/8*": [47, 47, 58, 205, 205, 208], "ζ = 1/4": [89, 89, 107, 193, 193, 204], "ζ = 3/8*": [123, 123, 142, 175, 175, 193], "ζ = 1/2": [150, 150, 151, 151, 161, 182]}, "(ζ, ζ, 0)": {"ζ = 0": [0, 0, 0, 208, 208, 208], "ζ = 1/8*": [27, 66, 98, 194, 201, 213], "ζ = 1/4": [28, 118, 147, 176, 182, 222], "ζ = 3/8*": [28, 84, 150, 166, 219, 230], "ζ = 1/2": [36, 36, 158, 166, 234, 234]}, "(ζ, ζ, ζ)": {"ζ = 0": [0, 0, 0, 208, 208, 208], "ζ = 1/8*": [52, 52, 124, 183, 209, 209], "ζ = 1/4": [81, 81, 125, 198, 203, 203], "ζ = 3/8*": [100, 114, 114, 188, 188, 207], "ζ = 1/2": [148, 148, 148, 171, 171, 171]}}, "density_of_states": {"bin_width_cm-1": 20, "percent_of_modes": [0, 2, 6, 8, 8, 8, 9, 11, 13, 10, 19, 6]}, "mean_frequency_cm-1": 149, "mean_frequency_by_element_cm-1": {"Cu": 143, "Zn": 155}, "debye_temperature_of_the_mean_frequency_K": 285, "widest_gap_cm-1": 0, "zero_point_energy_meV_per_atom": 27.6, "vibrational_free_energy_meV_per_atom": {"50 K": 27, "100 K": 22, "200 K": 1, "298 K": -31, "600 K": -174, "1000 K": -423}, "vibrational_entropy_J_per_K_mol_atoms": {"50 K": 4.2, "100 K": 13.0, "200 K": 27.0, "298 K": 36.2, "600 K": 53.2, "1000 K": 65.9}, "isochoric_heat_capacity_J_per_K_mol_atoms": {"50 K": 8.1, "100 K": 17.1, "200 K": 22.5, "298 K": 23.8, "600 K": 24.6, "1000 K": 24.8}, "isochoric_specific_heat_at_298_K_J_per_g_K": 0.369, "mean_on_site_force_constant_N_per_m": {"Cu": 88, "Zn": 104}, "rms_displacement_along_one_axis_at_298_K_Å": {"Cu": 0.11, "Zn": 0.102}, "rms_displacement_along_one_axis_at_0_K_Å": {"Cu": 0.048, "Zn": 0.046}}, "measured": ["Measured: Debye temperature 288 K (from elastic constants, low-temperature elastic constants).", "Measured: Debye temperature 252 K (β' (CsCl type), from Mössbauer second-order Doppler shift, about 49 at.% Zn, 67Zn Mössbauer second-order Doppler).", "Measured: Debye temperature 291 K (calorimetric, specific heat below 4.2 K).", "Measured: heat capacity 49.2 J/(mol K) (298 K)."], "structure": {"cell": {"a": 2.919}, "sites": [["Cu", "1a", 0, 0, 0], ["Zn", "1b", 0.5, 0.5, 0.5]], "relaxed_in": "r²SCAN", "starting_structure": "a measured one from the Crystallography Open Database"}, "ground_state": {"method": "r²SCAN", "program": "dft", "energy_above_hull_meV_per_atom": 2, "magnetic_order": "none"}, "notes_on_the_results": {"notes": ["The zone's boundary is listed only where a wave doubles the cell. The softest mode there has 55% of its kinetic energy on Cu and 45% on Zn. Cu moves furthest.", "The spectrum has no gap wider than 6 cm⁻¹.", "The remaining notes are on the crystal's structure and ground state.", "Learned potentials relaxed some other structures of this formula and put them higher, and DFT didn't calculate them, so one may still be lower."]}, "run_times": {"this_property": ["r²SCAN single point (2 atoms, 8,192 k-points): 13 s on 4 vCPUs (AMD EPYC).", "r²SCAN single point, 11 runs: from 18 s (2 atoms, 8,192 k-points) to 51 s (8 atoms, 2,048 k-points) on 16 vCPUs (AMD EPYC), summing to 5.8 min.", "phonopy, phonon spectrum and thermal properties from given force constants (2 atoms): 2 s on 4 vCPUs (AMD EPYC).", "phonopy, phonon density of states from given force constants (2 atoms): 2 s on 4 vCPUs (AMD EPYC).", "phonopy, phonon dispersion from given force constants (2 atoms): 1 s on 4 vCPUs (AMD EPYC).", "Together these used 93 vCPU-minutes."]}}